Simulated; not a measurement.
{"formula": "SrTi(BO3)2", "space_group": "R-3", "property": "dielectric response", "method": {"name": "r²SCAN perturbation theory, at 0 K", "program": "dft", "known_error": "In our tests against measurements, in r²SCAN, electronic permittivities under 5, in transition metals' compounds, were typically 10% off (4 crystals), and static ones under 20 were 4% off (85, mostly measured at room temperature)."}, "notes": ["The indices and the reflectance, at normal incidence, hold well below the gap and above the vibrations, and the polarisability is by Clausius and Mossotti's relation. A single permittivity is a mean over directions, and the single index and the reflectance follow from the mean electronic permittivity. The principal indices are listed lowest first, and the birefringence is their spread.", "Tensors have x along a and y in the plane of a and b, and a Born tensor is that of the atom at its site's listed position, with a row for each direction of the field.", "The listed frequencies are harmonic, at Γ and transverse, with each degenerate set given once. Stability away from Γ wasn't calculated.", "The remaining notes are on the crystal's structure and ground state.", "In a wide-gap oxide of Ti, V, Nb, Ta, Mo or W, the gap in r²SCAN is typically 0 to 15% below the measured edge of absorption, by our tests."], "structure": {"cell": {"a": 4.916, "c": 16.144}, "sites": [["Sr", "3a", 0, 0, 0], ["Ti", "3b", 0, 0, 0.5], ["B", "6c", 0, 0, 0.2352], ["O", "18f", 0.026, 0.4291, 0.9045]], "relaxed_in": "r²SCAN", "starting_structure": "a calculated one, made by putting other elements into a structure from the Materials Project or the Crystallography Open Database and relaxing it with the learned potential PET-OMat"}, "values": {"static_permittivity": 14.6, "electronic_permittivity": 3.72, "ionic_permittivity": 10.9, "refractive_index": 1.93, "principal_refractive_indices": [1.774, 2.003, 2.003], "birefringence": 0.229, "reflectance_below_the_gap": 0.101, "electronic_polarisability_Å3_per_formula_unit": 12.8, "static_permittivity_tensor": [[16.5, 0, 0], [0, 16.5, 0], [0, 0, 10.8]], "electronic_permittivity_tensor": [[4.01, 0, 0], [0, 4.01, 0], [0, 0, 3.15]], "born_charges_e": [{"site": "Sr", "mean": 2.67, "tensor": [[2.47, -0.07, 0], [0.07, 2.47, 0], [0, 0, 3.08]]}, {"site": "Ti", "mean": 5.41, "tensor": [[5.96, -0.64, 0], [0.64, 5.96, 0], [0, 0, 4.29]]}, {"site": "B", "mean": 2.61, "tensor": [[3.58, 0.51, 0], [-0.51, 3.58, 0], [0, 0, 0.67]]}, {"site": "O", "mean": -2.22, "tensor": [[-3.06, -0.9, -0.9], [-0.8, -2.14, -0.13], [-0.58, 0.07, -1.45]]}], "infrared_active_frequencies_cm-1": [126, 131, 265, 267, 320, 411, 615, 712, 981, 1211], "permittivity_that_each_adds": [1.37, 1.75, 0.14, 0.15, 5.86, 0.49, 0.16, 0.14, 0.02, 0.78], "other_optical_frequencies_cm-1": [178, 238, 387, 424, 627, 739, 1004, 1230], "highest_polar_longitudinal_frequency_cm-1": 1400}, "ground_state": {"method": "r²SCAN", "program": "dft", "energy_above_hull_meV_per_atom": 8, "magnetic_order": "none"}, "notes_on_the_results": {"notes": ["Of the 10.9 that the ions add to the mean permittivity, 5.86 comes from the vibration at 320 cm⁻¹ (kinetic energy 54% Ti and 43% O), 1.75 from that at 131 cm⁻¹ (52% Sr and 43% O) and 1.37 from that at 126 cm⁻¹ (60% Sr, 26% O and 10% Ti). The polar vibrations' mean frequency, weighted by what each adds and taken over inverse squares, is 207 cm⁻¹.", "The lowest optical vibration's kinetic energy is 60% Sr, 26% O and 10% Ti, and the highest one's 75% B and 25% O.", "The structure's symmetry forbids piezoelectricity."]}, "run_times": {"this_property": ["r²SCAN DFPT Γ-point phonons, permittivity and Born charges with their ground state (10 atoms, 98 k-points, further k-points of its own for the field's response): 14 s on 16 vCPUs (AMD EPYC)."]}}